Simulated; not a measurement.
{"formula": "Cr2Pd9Bi", "space_group": "P4/mmm", "property": "electric field gradients and quadrupole couplings", "method": {"name": "r²SCAN", "program": "our DFT code", "known_error": "In our tests on 74 crystals, none a known magnet or with a U, 83 quadrupole couplings lay typically 10% from the measured ones, but small ones can be far off, and in four salts with nearly degenerate d orbitals Fe's Mössbauer splittings were mostly 1.6 to 3 times too large."}, "notes": ["The gradients are for atoms at rest. Vzz is the tensor's principal value of largest size. A coupling is the size of eQVzz/h, for the isotope's tabulated quadrupole moment Q (Stone, IAEA, INDC(NDS)-0833, 2021, and for Bi arXiv:2503.19488). A site's number counts its element's sites in the structure's order. The gradients are calculated with harder PAW data than usual, which can change the gradients at elements other than Bi by about a tenth.", "Spin–orbit coupling is left out, which can move the gradients at and beside Bi. In our tests it moved some heavy elements' by next to nothing, and Bi's in Bi₂Se₃ by over half.", "At Pd1, Pd2, Pd3 and Pd4, a coarser mesh of k-points may change the gradient by up to a quarter, or by 0.04 × 10²¹ V/m² where it is small.", "The gradients are those of the magnetic state, whose order, uneven filling of the orbitals or slight distortion can give a site a gradient or an asymmetry that the structure's symmetry forbids. Where it makes a site's atoms differ, the largest is given. An NQR line leaves out the hyperfine field of that order, which would split it.", "The remaining notes are on the crystal's structure and ground state.", "r²SCAN puts the magnetic metals Cr, Fe and Co too low in energy beside many of their compounds, so one that has been made can seem unstable, most of all where that element is among its competing phases.", "r²SCAN can give a metal moments that are too large, or that the real one lacks, and can choose the wrong order."], "caution": "Some of these results are doubtful; see the notes after them.", "values": {"sites": {"Cr": {"Vzz_1e21_V_per_m2": null}, "Pd1": {"Vzz_1e21_V_per_m2": -9.03, "asymmetry": 0.0, "isotope": "105Pd", "quadrupole_coupling_size_MHz": 144, "highest_NQR_line_MHz": 43.2}, "Pd2": {"Vzz_1e21_V_per_m2": -4.94, "asymmetry": 0.09, "isotope": "105Pd", "quadrupole_coupling_size_MHz": 78.9, "highest_NQR_line_MHz": 23.6}, "Pd3": {"Vzz_1e21_V_per_m2": -3.95, "asymmetry": 0.0, "isotope": "105Pd", "quadrupole_coupling_size_MHz": 63.0, "highest_NQR_line_MHz": 18.9}, "Pd4": {"Vzz_1e21_V_per_m2": -6.87, "asymmetry": 0.13, "isotope": "105Pd", "quadrupole_coupling_size_MHz": 110, "highest_NQR_line_MHz": 32.8}, "Bi": {"Vzz_1e21_V_per_m2": 3.96, "asymmetry": 0.0, "Vzz_axis": "along c", "isotope": "209Bi", "quadrupole_coupling_size_MHz": 40.4, "highest_NQR_line_MHz": 6.73}}}, "structure": {"cell": {"a": 3.977, "c": 11.801}, "sites": [["Cr", "2g", 0, 0, 0.3429], ["Pd", "1c", 0.5, 0.5, 0], ["Pd", "2e", 0, 0.5, 0.5], ["Pd", "2h", 0.5, 0.5, 0.3386], ["Pd", "4i", 0, 0.5, 0.1786], ["Bi", "1a", 0, 0, 0]], "relaxed_in": "r²SCAN", "starting_structure": "a calculated one from the Alexandria database"}, "ground_state": {"method": "r²SCAN", "program": "our DFT code", "energy_above_hull_meV_per_atom": 10, "magnetic_order": "antiferromagnetic"}, "notes_on_the_results": {"notes": ["In 10²¹ V/m², Vzz comes out as −0.11 (asymmetry 0.00) at Cr. That isn't given as a value, since it changes much with the k-points.", "By Löwdin's projections, Bi's p orbital along the axis of Vzz holds 1.01 electrons, and the two across it 1.00 each on average. These counts move charge from anions to cations, so they compare only between sites with like neighbours, and to about 0.03 electron. In our tests an imbalance of under 0.2 electron followed the gradient poorly.", "The gradient at Pd1, Pd2, Pd3 and Pd4 is what is left of large parts that cancel. In our repeats of gradients over 0.3 × 10²¹ V/m² that passed our other checks, our DFT code's and VASP's sizes differed by over a quarter at 3 of 36 sites of Pd and 12 of 55 of Pt."]}, "run_times": {"this_property": ["Our DFT code, r²SCAN single point with electric field gradients, 2 runs (24 atoms, spin-polarised, 800 eV cutoff): 68 s (243 k-points) and 4.5 min (512 k-points) on 16 vCPUs (AMD EPYC).", "Our DFT code, r²SCAN single point (24 atoms, 243 k-points, spin-polarised): 84 s on 16 vCPUs (AMD EPYC).", "Together these used 1.9 vCPU-hours."]}}